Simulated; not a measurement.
{"formula": "Ag2Ga2Te3Se", "space_group": "C2", "property": "point defect", "of": {"defect": "Ga on Ag's site"}, "method": {"name": "r²SCAN+rVV10 supercell at one k-point, searched from several starting structures in PBEsol, corrected for its size, and set against HSE06's band edges", "program": "VASP 6.6.1, with our DFT code for the band edges and the permittivity, and pydefect 0.10.1 for the correction", "known_error": "This sort of defect wasn't checked systematically, but donors' levels deeper than 0.1 eV were 0.4 eV from measured ones on average, and anion vacancies' 0.6 eV; formation energies were 0.5 eV off for Schottky and Frenkel pairs, nearly all in halides, and a like calculation of neutral oxygen vacancies was 0.8 eV off."}, "notes": ["Charges from +2 to 0 were calculated, in a supercell of 48 atoms whose images lie 11.6 Å apart. There, at one mean-value k-point, away from Γ, VASP relaxed eleven defect structures with PBEsol, and then, with r²SCAN+rVV10, the best at each charge that the defect held. A relaxation stops, often at its first step in the second functional, once it is predicted to gain under 4 meV more in the first or 8 meV in the second, and that gain is counted. One that runs out of steps may have up to 50 meV left. The size correction (after Kumagai and Oba) uses a static permittivity of 11.6 to 12.0 by axis.", "The remaining notes are on the crystal's structure and ground state.", "r²SCAN+rVV10 puts Cu's and Ag's filled d levels too high, so such a compound's gap is typically 0.6 to 1.1 eV too narrow, and can close.", "With spin–orbit coupling a gap in r²SCAN+rVV10 is usually too narrow, so it needn't be nearer the real one than the gap without."], "caution": "Some of these results are doubtful; see the notes after them.", "values": {"host_band_gap_eV": 1.26, "stable_charges": [2, 1, 0], "further_charges_may_be_stable": true, "transition_levels": [{"charges": "+2/+1", "above_valence_band_eV": 0.7, "below_conduction_band_eV": 0.56}, {"charges": "+1/0", "above_valence_band_eV": 0.74, "below_conduction_band_eV": 0.52}], "formation_energy_with_fermi_level_at_valence_band_top_eV": {"+2": 0.17, "+1": 0.87, "0": 1.61}, "formation_energy_with_fermi_level_in_mid_gap_eV": 1.43, "growth_for_these_energies": {"favours_the_defect": "most", "chemical_potentials_from_elements_at_0_K_eV": {"Ga": -0.72, "Ag": 0.0}, "in_equilibrium_with": ["the phases into which the crystal would decompose, in its place", "elemental Ag", "solid Ag₂Te from the Materials Project", "solid AgGaTe₂ from the Materials Project"]}, "opposite_growth": {"chemical_potentials_from_elements_at_0_K_eV": {"Ga": -1.08, "Ag": -0.12}, "in_equilibrium_with": ["the phases into which the crystal would decompose, in its place", "elemental Te", "solid Ag₂Te from the Materials Project", "solid AgGaTe₂ from the Materials Project"], "adds_to_formation_energy_eV": 0.24}, "unpaired_electrons": {"+2": 0, "+1": 1, "0": 0}, "capture_of_a_carrier": {"charge_before": 1, "captures": "hole", "zero_phonon_line_eV": 0.7, "relaxation_energy_eV": 0.37, "mean_phonon_energy_meV": 15, "huang_rhys_factor": 24.5, "classical_barrier_to_nonradiative_capture_eV": 0.08, "emission_peak_if_radiative_eV": 0.33, "emission_width_at_300_K_eV": 0.33}}, "structure": {"cell": {"a": 13.197, "b": 6.291, "c": 6.198, "beta": 117.02}, "sites": [["Ag", "4c", 0.1179, 0, 0.857], ["Ga", "4c", 0.1218, 0.4778, 0.3822], ["Te", "2a", 0, 0.7118, 0], ["Te", "4c", 0.2499, 0.7345, 0.7341], ["Se", "2b", 0, 0.2663, 0.5]], "relaxed_in": "r²SCAN+rVV10", "starting_structure": "a calculated one from the Open Quantum Materials Database"}, "ground_state": {"method": "r²SCAN+rVV10", "program": "our DFT code", "energy_above_hull_meV_per_atom": 9, "magnetic_order": "none"}, "notes_on_the_results": {"notes": ["Aligned by the mean electrostatic potential, HSE06's valence-band top lies 0.28 eV below r²SCAN+rVV10's, and its conduction-band bottom 0.23 eV above r²SCAN+rVV10's, whose gap is 0.75 eV with the supercell's settings. These values leave out spin–orbit coupling, which narrows the ground state's gap by 0.14 eV. Unless it is said below, a deep level stays put while those edges move, so its depth changes by that edge's shift.", "At a charge of +2, it has 1 Se at 2.52 Å and 3 Te at 2.65 to 2.68 Å, where Ag had 1 Se at 2.65 Å and 3 Te at 2.76 to 2.78 Å. At a charge of +1, with one unpaired electron and 44% of the atoms' spin on one Ga and one Te, it has 1 Se at 2.64 Å and 3 Te at 2.79 to 2.83 Å, where Ag had 1 Se at 2.65 Å and 3 Te at 2.76 to 2.78 Å. At a charge of 0, it has 1 Se at 2.67 Å and 3 Te at 2.86 to 3.06 Å, where Ag had 1 Se at 2.65 Å and 3 Te at 2.76 to 2.78 Å, and lies 0.8 Å off the site.", "These energies put the crystal 9 meV per atom above its competing phases of other formulas, which is within the functional's error, so it is taken as level with them, which narrows the chemical potentials' range or fixes them.", "At a charge of +1 the defect can capture a hole from the valence-band top, which frees 0.70 eV. The atoms then move, by 5.6 amu^½ Å in mass-weighted distance, and give 0.37 eV to phonons, so the emission peaks at 0.33 eV. By the forces that set off that motion, the phonons' mean energy is 15 meV, and so the Huang–Rhys factor is 25. That makes the band 0.18 eV wide at half its height in the cold, and 0.33 eV at 300 K. The two states' parabolas cross 0.08 eV up, which is the classical barrier to capture without light. Any error in HSE06's gap passes into these energies. Stiff modes rule the phonons' mean energy, so the Huang–Rhys factor is a lower bound. In our tests in GaN, this method's emission peaks were 0.15 to 0.9 eV too low.", "No run was made at a negative charge, since the search stops where PBEsol shows no level of the defect's own for more electrons, so such a state isn't ruled out.", "The charge +1 is stable by only 0.02 eV, which is within this method's error, so it may not be stable at all. Only the nearest neighbours are listed, so longer bonds may be left out."]}, "run_times": {"this_property": ["Our DFT code, r²SCAN single point, 2 runs (8 atoms): 12 s (48 k-points) and 27 s (180 k-points) on 4 vCPUs (AMD EPYC).", "Our DFT code, r²SCAN single point with band energies (8 atoms, 120 k-points, bands at 157 k-points): 16 s on 16 vCPUs (AMD EPYC).", "Our DFT code, r²SCAN single point with band energies, 2 runs (8 atoms): 22 s (120 k-points, bands at 5 k-points) and 23 s (75 k-points, bands at 4 k-points) on 4 vCPUs (AMD EPYC).", "Our DFT code, HSE06 single point with band energies (8 atoms, 75 k-points, bands at 1 k-point): 2.2 min on 16 vCPUs (AMD EPYC).", "Our DFT code, HSE06 single point (8 atoms, 75 k-points): 2.1 min on 16 vCPUs (AMD EPYC).", "Our DFT code, r²SCAN DFPT Γ-point phonons, permittivity and Born charges with their ground state (8 atoms, 180 k-points, further k-points of its own for the field's response): 4.6 min on 16 vCPUs (AMD EPYC).", "pydefect, finite-size charge corrections, 13 runs: 2 to 3 s each on 4 vCPUs (AMD EPYC), summing to 32 s.", "Its runs, timed or not, include those on the perfect crystal, and any on an element, but not those behind its hull of competing phases."]}}